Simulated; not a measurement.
{"molecule": "Pt(CO)3", "what": "How tricarbonylplatinum ionises, takes up an electron and breaks into ions, in the gas", "formula": "C3O3Pt", "ligands": {"CO": "carbonyl"}, "about": "Each species is calculated as one molecule in vacuum, in its lowest form found. Molecules are chosen to fill series, and some have never been made.", "series": ["The ions of M(CO)3, in the gas", "The ions of Pt(CO)2L (L neutral), in the gas", "The ions of Pt(CO)ₙ, in the gas", "The ions of Pt(CO)₃₋ₙ(PF3)ₙ, in the gas", "Ions by the loss of CO from M(CO)3, in the gas", "Ions by the loss of CO from Pt(CO)2L (L neutral), in the gas", "Ions by the loss of L from Pt(CO)2L (L neutral), in the gas", "Ions by the loss of CO from Pt(CO)ₙ, in the gas"], "method": {"program": "PySCF 2.15.1, with density fitting. Our own code converges most of its orbitals, by direct minimisation, moves the atoms, and does some of its sums in a faster order.", "structures": "Relaxed in ωB97X-D3(BJ) and def2-TZVP (def2-SVP on C and H past 12 atoms), with core potentials beyond Kr, and with diffuse s and p functions for an anion. Differences of its forces gave the harmonic vibrations. Hirshfeld's charges and spins rest on spherical, spin-restricted Hartree–Fock atoms in their ground configurations, with fractional fillings.", "search": "A neutral's shapes, conformers and spins were searched with the learned potential OrbMol-v2, and then with DFT. Each ion was relaxed in its likely spins, first in def2-SVP, from the neutral's structure, from forms that the potential proposed and, with up to 8 atoms, from stretched and bent ones. It's the lowest form that any start reached, even if its bonds changed. Other isomers weren't searched for, and may lie lower.", "energies": "Differences of single points on those structures, with all electrons and scalar relativity (X2C), in x2c-TZVPPall with diffuse s, p and d functions (on H, x2c-TZVPall with a diffuse s). Each electronic state is the lowest found in ωB97X-D3(BJ), and the other methods start from it. Open shells are unrestricted, and so is a singlet where that was found to lower it. The main method is ωB97M-V, whose VV10 term is added after convergence, and B2GP-PLYP is a double hybrid. Each species has the spin that is lowest in ωB97M-V, unless all three other functionals put another lower. PBE0, and r²SCAN more so, tend to spread a hole or an extra electron too widely, which makes such ions too stable. An anion counts only if it holds its electron, in ωB97M-V and at its own structure, since the energy of one that doesn't depends on the basis.", "CCSD(T)": "On BHandHLYP's determinant of the same state, in x2c-QZVPPall with diffuse s to f functions (on H, x2c-TZVPPall with diffuse s and p). The empty orbitals are cut to the natural ones with fillings over about 10⁻⁴, and MP2 adds the rest. The valence is correlated, with the outer core of groups 1 to 12 and the filled d shell of groups 13 and 14. It isn't extrapolated to a complete basis.", "shared_terms": "Every method's value includes the same spin–orbit shift, from two-component X2C with Boettger's screening, in a split-valence basis, with 30% exact and 70% non-collinear Slater exchange, whose spin part is scaled where a transition metal's spin would otherwise change. In tests that scaling itself lowered a state by up to 0.14 eV (2% of an ionisation energy), and which states had it isn't recorded. The shift can also miss much of a degenerate level's lowering, which matters most in small radicals of heavy metals. Adiabatic values and thresholds are for 0 K, with the same unscaled zero-point energies. Vertical ones have none. An affinity is positive where the anion lies below the neutral.", "neutrals_whose_search_was_refined_in_PBE0-D3(BJ)_in_dft": ["Pt(CO)3", "Pt(CO)2", "CO"]}, "checks_against_measurements": ["On 24 measured vertical ionisation energies of transition metals' compounds (d⁰ and d¹⁰ halides and oxides, metallocenes and two carbonyls), ωB97M-V is off by a mean of 0.22 eV (2.3%), which passes the limit of 5% that was set beforehand, as do its trends. It had no case like this one, so this counts as unchecked.", "On 23 measured adiabatic ionisation energies of transition metals' compounds (small oxides, carbonyls, Cp compounds and three monofluorides), ωB97M-V is off by a mean of 0.22 eV (2.9%), which passes the limit of 5% that was set beforehand, as do its trends. Its mean signed error is -1.8%, and its largest is 0.68 eV. Its differences between related molecules are 16% off, and 37 of the 38 that are clearly not zero have the right sign. The other methods' mean errors are PBE0-D3(BJ) 2.4% on 23, r²SCAN-D4 2.7% on 23, B2GP-PLYP-D3(BJ) 7.1% on 23, CCSD(T) 1.7% on 14.", "On 36 measured adiabatic electron affinities of transition metals' compounds (mostly oxides and carbonyls, with only two halides), ωB97M-V is off by a mean of 0.20 eV (9.8%), which passes the limit of 12% that was set beforehand, as do its trends. It had no case like this one, so this counts as unchecked.", "On 14 measured vertical detachment energies (two thirds of them of metal halides' closed-shell anions), ωB97M-V is off by a mean of 0.13 eV (2.7%), but that is too few to judge. It gave no value for 1 more. Its mean signed error is -2.0%, and its largest is 0.22 eV. Its differences between related molecules are 17% off, and 5 of the 5 that are clearly not zero have the right sign. The other methods' mean errors are PBE0-D3(BJ) 11.1% on 14, r²SCAN-D4 15.0% on 14, B2GP-PLYP-D3(BJ) 5.4% on 14, CCSD(T) 1.2% on 14.", "On 16 measured thresholds of dissociative ionisation (of halomethanes, three hydrides and three carbonyls), ωB97M-V is off by a mean of 0.25 eV (2.1%), which passes the limit of 3% that was set beforehand, as do its trends. It had no case like this one, so this counts as unchecked.", "Vertical affinities and the other thresholds have no check of their own."], "check_of_the_search": "120 of these molecules, of up to 25 atoms, were drawn at random and calculated again from other starts, with twice the search. Of 63 main-group ones, 59 kept their ionisation energies and adiabatic affinity within 0.05 eV (about 0.5% of an ionisation energy), and in 1 a value changed by over 0.2 eV or only one search found the ion. Of 57 with a transition metal, 54 kept their ionisation energies and adiabatic affinity within 0.05 eV (about 0.5% of an ionisation energy), and in none a value changed by over 0.2 eV or only one search found the ion.", "check_in_a_second_code": "Psi4 1.11 repeated ωB97M-V's single points for 56 small molecules drawn at random, from its own first guess and with no search for the electronic state. Of 99 adiabatic ionisation energies and affinities, 88 agree within 0.02 eV (about 0.2% of an ionisation energy, or 1% of an affinity), and 9 differ by over 0.1 eV. In 8 of those Psi4's total energies are the higher, as they would be if it stopped in a higher state. The median difference is 0.3 meV. ", "doubts": ["Some of these results are doubtful; see the notes after them."], "ionisation": {"vertical_ionisation_energy": {"eV": {"ωB97M-V": 9.28, "PBE0-D3(BJ)": 9.4, "r²SCAN-D4": 9.47, "B2GP-PLYP-D3(BJ)": 9.51, "CCSD(T)": 9.32}, "agreement": "They agree on its sign, and span 0.23 eV (2% of ωB97M-V's).", "of_which_eV": {"spin–orbit": -0.19}}, "adiabatic_ionisation_energy": {"eV": {"ωB97M-V": 8.4, "PBE0-D3(BJ)": 8.57, "r²SCAN-D4": 8.72, "B2GP-PLYP-D3(BJ)": 8.66, "CCSD(T)": 8.45}, "agreement": "They agree on its sign, and span 0.32 eV (4% of ωB97M-V's).", "of_which_eV": {"zero-point": 0.01, "spin–orbit": 0.0}}, "the_ion's_relaxation_from_the_neutral's_structure_in_ωB97M-V_eV": -1.08, "the_orbital_that_is_emptied_in_ωB97M-V": {"percent_on": {"Pt 5d": 52, "C 2p": 16, "C 2s": 15, "O 2p": 13, "beyond the free atoms' filled and partly filled shells": 5}, "rms_radius_Å": 1.7, "without_that_electron_it_is_a": "doublet"}}, "attachment": {"vertical_electron_affinity": {"eV": {"ωB97M-V": 0.96, "PBE0-D3(BJ)": 1.21, "r²SCAN-D4": 1.34, "B2GP-PLYP-D3(BJ)": 1.09, "CCSD(T)": 1.01}, "agreement": "They agree on its sign, and span 0.38 eV (40% of ωB97M-V's).", "of_which_eV": {"spin–orbit": 0.01}}, "adiabatic_electron_affinity": {"eV": {"ωB97M-V": 1.12, "PBE0-D3(BJ)": 1.43, "r²SCAN-D4": 1.62, "B2GP-PLYP-D3(BJ)": 1.33, "CCSD(T)": 1.24}, "agreement": "They agree on its sign, and span 0.50 eV (45% of ωB97M-V's).", "of_which_eV": {"zero-point": 0.01, "spin–orbit": 0.02}}, "anion's_vertical_detachment_energy": {"eV": {"ωB97M-V": 1.25, "PBE0-D3(BJ)": 1.48, "r²SCAN-D4": 1.61, "B2GP-PLYP-D3(BJ)": 1.37, "CCSD(T)": 1.29}, "agreement": "They agree on its sign, and span 0.36 eV (29% of ωB97M-V's).", "of_which_eV": {"spin–orbit": 0.01}}, "the_ion's_relaxation_from_the_neutral's_structure_in_ωB97M-V_eV": -0.14, "the_extra_electron's_orbital_in_the_relaxed_anion_in_ωB97M-V": {"percent_on": {"C 2p": 64, "O 2p": 23, "beyond the free atoms' filled and partly filled shells": 13}, "rms_radius_Å": 2.4, "without_that_electron_it_is_a": "singlet"}}, "breaking": {"a_threshold_is": "The least energy that an electron has to bring, for two parts at rest in their lowest forms. An ion can appear later than that, since no barrier or rate of breaking is calculated, and attachment happens only at the molecule's resonances, which aren't calculated either. A negative threshold means that the step gives out energy. To break a bond into neutrals or an ion pair, an electron usually has to excite the molecule first, which can take several eV more than the energy given. Only the breaks that are listed were calculated, and another, such as one within a ligand or the loss of H2 or HX, may need less.", "breaks": [{"parts": [{"species": "Pt(CO)2", "name": "dicarbonylplatinum", "spins": {"Pt(CO)2": "singlet", "Pt(CO)2⁺": "doublet", "Pt(CO)2⁻": "doublet"}, "in_ωB97M-V_eV": {"adiabatic ionisation energy": 8.71, "adiabatic electron affinity": 0.83}}, {"species": "CO", "name": "carbon monoxide", "spins": {"CO": "singlet", "CO⁺": "doublet"}, "in_ωB97M-V_eV": {"adiabatic ionisation energy": 14.21}, "notes": ["No form of CO⁻ was found that holds its electron and lies less than 1 eV above CO, in ωB97X-D3(BJ) and without zero-point energy."]}], "thresholds": [{"bond dissociation energy at 0 K": "Pt(CO)3 → Pt(CO)2 + CO", "eV": {"ωB97M-V": 0.91, "PBE0-D3(BJ)": 1.1, "r²SCAN-D4": 1.23, "B2GP-PLYP-D3(BJ)": 0.99, "CCSD(T)": 0.79}, "agreement": "They agree on its sign, and span 0.44 eV (48% of ωB97M-V's).", "of_which_eV": {"zero-point": -0.07, "spin–orbit": 0.1}}, {"dissociative ionisation": "e⁻ + Pt(CO)3 → Pt(CO)2⁺ + CO + 2 e⁻", "eV": {"ωB97M-V": 9.62, "PBE0-D3(BJ)": 10.11, "r²SCAN-D4": 10.53, "B2GP-PLYP-D3(BJ)": 10.16, "CCSD(T)": 9.87}, "agreement": "They agree on its sign, and span 0.91 eV (9% of ωB97M-V's).", "of_which_eV": {"zero-point": -0.04, "spin–orbit": 0.03}, "dissociation_energy_of_Pt(CO)3⁺_into_these_in_ωB97M-V_eV": 1.22}, {"dissociative ionisation": "e⁻ + Pt(CO)3 → Pt(CO)2 + CO⁺ + 2 e⁻", "eV": {"ωB97M-V": 15.13, "PBE0-D3(BJ)": 15.08, "r²SCAN-D4": 15.06, "B2GP-PLYP-D3(BJ)": 15.01, "CCSD(T)": 14.78}, "agreement": "They agree on its sign, and span 0.35 eV (2% of ωB97M-V's).", "of_which_eV": {"zero-point": -0.06, "spin–orbit": 0.1}, "dissociation_energy_of_Pt(CO)3⁺_into_these_in_ωB97M-V_eV": 6.73}, {"dissociative attachment": "e⁻ + Pt(CO)3 → Pt(CO)2⁻ + CO", "eV": {"ωB97M-V": 0.09, "PBE0-D3(BJ)": 0.04, "r²SCAN-D4": 0.04, "B2GP-PLYP-D3(BJ)": 0.11, "CCSD(T)": -0.06}, "agreement": "They disagree on its sign, and span 0.17 eV (189% of ωB97M-V's).", "of_which_eV": {"zero-point": -0.08, "spin–orbit": 0.03}, "dissociation_energy_of_Pt(CO)3⁻_into_these_in_ωB97M-V_eV": 1.21}, {"ion pair": "e⁻ + Pt(CO)3 → Pt(CO)2⁻ + CO⁺ + e⁻", "eV": {"ωB97M-V": 14.3, "PBE0-D3(BJ)": 14.02, "r²SCAN-D4": 13.87, "B2GP-PLYP-D3(BJ)": 14.13, "CCSD(T)": 13.93}, "agreement": "They agree on its sign, and span 0.43 eV (3% of ωB97M-V's).", "of_which_eV": {"zero-point": -0.08, "spin–orbit": 0.03}}]}], "notes": ["In ωB97M-V the lowest dissociative ionisation here is e⁻ + Pt(CO)3 → Pt(CO)2⁺ + CO + 2 e⁻, at 9.62 eV. It's the lowest in the other methods too."]}, "structures": [{"species": "Pt(CO)3", "spin": "singlet", "in_ωB97X-D3(BJ)": {"parts": [{"part": "Pt", "count": 1, "Hirshfeld_charge_e": 0.13}, {"part": "CO", "count": 3, "distances_Å": {"Pt–C": 1.947}, "Hirshfeld_charge_e": -0.04}], "angles_degrees": {"C–Pt–C": [120]}, "zero_point_energy_eV": 0.631, "harmonic_wavenumbers_cm⁻¹": "56 59 62 280 280 321 352 353 438 451 508 508 2148 2149 2214", "atoms_Å": "Pt 0.000 0.000 0.000; C 0.894 -1.136 -1.304; O 1.416 -1.799 -2.063; C 0.049 1.937 -0.199; O 0.078 3.065 -0.313; C -0.940 -0.804 1.504; O -1.487 -1.274 2.380"}}, {"species": "Pt(CO)3⁺", "spin": "doublet", "⟨S²⟩_in_ωB97M-V": 0.75, "starts_relaxed": {"by the learned potential": 16, "by DFT": 6}, "in_ωB97X-D3(BJ)": {"parts": [{"part": "Pt", "count": 1, "Hirshfeld_charge_e": 0.4, "Hirshfeld_spin": 0.71}, {"part": "CO", "count": 3, "distances_Å": {"Pt–C": 1.994}, "Hirshfeld_charge_e": 0.2, "Hirshfeld_spin": 0.09}], "angles_degrees": {"C–Pt–C": [98, 164]}, "zero_point_energy_eV": 0.644, "harmonic_wavenumbers_cm⁻¹": "65 78 82 254 294 318 327 339 394 409 429 488 2288 2291 2329", "atoms_Å": "Pt 0.000 0.000 0.000; C 0.680 -1.652 -0.886; O 1.042 -2.602 -1.352; C -0.421 1.895 0.459; O -0.678 2.944 0.748; C -0.929 -0.876 1.541; O -1.448 -1.368 2.401"}}, {"species": "Pt(CO)3⁻", "spin": "doublet", "⟨S²⟩_in_ωB97M-V": 0.76, "starts_relaxed": {"by the learned potential": 16, "by DFT": 6}, "in_ωB97X-D3(BJ)": {"parts": [{"part": "Pt", "count": 1, "Hirshfeld_charge_e": -0.06, "Hirshfeld_spin": 0.2}, {"part": "CO", "count": 3, "distances_Å": {"Pt–C": 1.907}, "Hirshfeld_charge_e": -0.32, "Hirshfeld_spin": 0.27}], "angles_degrees": {"C–Pt–C": [120]}, "zero_point_energy_eV": 0.621, "harmonic_wavenumbers_cm⁻¹": "59 59 65 348 350 350 400 400 461 480 541 542 1963 1963 2040", "atoms_Å": "Pt 0.000 0.000 0.000; C -1.770 0.708 0.038; O -2.847 1.138 0.061; C 0.292 -1.853 0.342; O 0.470 -2.980 0.551; C 1.481 1.139 -0.380; O 2.383 1.830 -0.611"}}], "notes_on_the_results": {"doubts": ["ωB97M-V is 0.37 eV from CCSD(T) for e⁻ + Pt(CO)3 → Pt(CO)2⁻ + CO⁺ + e⁻, so the main value is unsure."]}, "run_times": ["ωB97X-D3(BJ) relaxations of a neutral species, with its vibrations, and its single points in four functionals and with spin–orbit coupling, and its ions at that structure, its Hartree–Fock orbitals and its dipole in small fields, in PySCF (7 atoms): 498 s on 8 vCPUs (AMD EPYC).", "CCSD(T) in a quadruple-zeta basis, in PySCF, 6 runs (7 atoms): 272 to 3,439 s each on 32 vCPUs (AMD EPYC).", "search over the ions' shapes, conformers and spins, with the learned potential OrbMol-v2, 2 runs (5 to 7 atoms): 20 to 21 s each on 4 vCPUs (AMD EPYC).", "ωB97X-D3(BJ) relaxations of a cation, with its vibrations, and its single points in four functionals and with spin–orbit coupling, in PySCF (7 atoms): 608 s on 8 vCPUs (AMD EPYC).", "ωB97X-D3(BJ) relaxations of an anion, with its vibrations, and its single points in four functionals and with spin–orbit coupling, in PySCF (7 atoms): 923 s on 8 vCPUs (AMD EPYC).", "ωB97X-D3(BJ) relaxations of a neutral species, with its vibrations, and its single points in four functionals and with spin–orbit coupling, and its ions at that structure, its Hartree–Fock orbitals and its dipole in small fields, in PySCF, 2 runs (2 to 5 atoms): 21 to 701 s each on 4 vCPUs (AMD EPYC).", "CCSD(T) in a quadruple-zeta basis, in PySCF, 6 runs (5 atoms): 146 to 901 s each on 16 vCPUs (AMD EPYC, Intel Xeon).", "ωB97X-D3(BJ) relaxations of a cation, with its vibrations, and its single points in four functionals and with spin–orbit coupling, in PySCF, 2 runs (2 to 5 atoms): 26 to 371 s each on 4 vCPUs (AMD EPYC, Intel Xeon).", "ωB97X-D3(BJ) relaxations of an anion, with its vibrations, and its single points in four functionals and with spin–orbit coupling, in PySCF (5 atoms): 632 s on 4 vCPUs (Intel Xeon).", "CCSD(T) in a quadruple-zeta basis, in PySCF, 2 runs (2 atoms): 7 to 11 s each on 4 vCPUs (AMD EPYC).", "ωB97X-D3(BJ) relaxations of an anion, in PySCF (2 atoms): 14 s on 4 vCPUs (AMD EPYC)."]}